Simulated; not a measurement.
{"step": "CH3CHCH2* → CH3CHCH* + H*", "face": "Co(0001)", "about": "Part of a network of reactions for the thermal atomic layer deposition of Co on itself. The slab was cut from the crystal at rev-vdW-DF2's lattice (a = 2.478, c = 4.003 Å), and is 6.0 Å thick, with its lowest 50% of atoms held. It's a magnet in rev-vdW-DF2, with up to 1.7 μB on an atom, and the learned potentials that proposed its structures take no spin. In rev-vdW-DF2's tests of this slab with Cl, CO and an adatom, a finer k-mesh than the energies' moved an energy of adsorption by up to 0.02 eV (1.2%), a wider cell (where the site was the same) by 0.01 eV (0.7%), and more held layers by 0.02 eV (0.9%), where the percentages are of those energies' mean size. r²SCAN+rVV10 makes the clean slab a stronger magnet than rev-vdW-DF2 does (1.80 μB an atom against 1.67), and can stand apart on it: counted from CH₄ and H₂, it puts a C atom 0.67 eV higher, against at most 0.13 on the pure metals without spin.", "method": "Plane-wave PAW DFT in our DFT code. rev-vdW-DF2 made the structures and vibrations, from starts that learned potentials proposed, and r²SCAN+rVV10, optB88-vdW and RPBE are single points on those structures. optB88-vdW is close kin to rev-vdW-DF2, so their agreement shows little, and RPBE has no dispersion, so it binds large fragments too weakly. A star marks what is adsorbed. Each fragment is alone in its cell on a clean face, where a film that grows is crowded and rough. Energies are electronic, with no zero-point energy unless they say so. The slab is Co64, with its lowest 32 atoms held, in a cell of 0.85 nm² by 22.5 Å, with a dipole correction. Its k-mesh is 2×2 shifted for structures and 3×3 shifted for energies, which are extrapolated from a Gaussian smearing of 0.2 eV. Each energy had a search for lower electronic states. rev-vdW-DF2's also tested for a magnet, and the other methods have spin only where it found one. Wavenumbers are with the slab held still, so by the reduced mass the stretch of a bond to one of its atoms is too low, by up to about half where that atom is much the lighter. Reactants and products are each at their lowest found, and apart, from runs that aren't among those timed here. Free molecules and solids were relaxed in rev-vdW-DF2 too, in cells and meshes of their own, and each method has one cutoff for them and the slab. Atoms count as bonded within 1.22 times the sum of their covalent radii plus 0.1 Å, and hollows of different stacking aren't told apart.", "search": "The learned potential PET-MAD began 18 scans and 40 guesses with the bonds half made, and refined the lowest, which it also tried at 24 other places. Another learned potential climbed from 32 copies of the lowest tops. DFT tried 4 of the lowest paths, and a lower one may exist. Moves between sites and conformers are taken to be faster than the step. One calculator jumped between all these structures, which is the likely cause of any warning on its trajectory's energy.", "known_errors": ["Against 15 barriers of small molecules on Ru, Rh, Ir and NiAl, derived from measurements (three are those of functionals that match molecular beams, one of them RPBE), the mean absolute error was 0.41 eV (46% of the mean size) in rev-vdW-DF2, 0.50 (55%) in r²SCAN+rVV10, 0.35 (39%) in optB88-vdW and 0.16 (18%) in RPBE. On average rev-vdW-DF2 put the 7 from the gas 0.56 eV (77%) too low, the 5 splittings on the surface 0.29 eV (31%) too low and the 3 recombinations 0.28 eV (22%) too high. In rev-vdW-DF2, 29 differences between them of over 0.2 eV (0.87 on average) were 58% off, and 86% had the right sign. So rev-vdW-DF2 missed our pass mark (0.2 eV and 25%, with differences under 50% off and 85% right in sign). RPBE met it. Trends between faces are barely tested. No measured case had a halogen, a precursor or a large ligand, or was on Mo or a silicide.", "A random 162 steps were searched again on PET-MAD alone, about three times as hard and from another seed. In rev-vdW-DF2 its top was over 0.1 eV lower (about 14% of a typical barrier) in 24, and that much higher in 11. Only 10 of the lower ones were converged saddles that lead to the products, and those were at most 0.5 eV lower.", "As a test of the program alone, VASP made r²SCAN+rVV10 single points on the same structures for 1099 steps of smaller fragments without spin. Its barriers differed from our DFT code's by a mean 0.004 eV (0.6% of their mean size), and by at most 0.03."], "outcome": "The top is a saddle that was converged on DFT's forces, with a negative curvature along its mode. DFT relaxations from its two sides gave the structures before and after it. Those could stop at 0.05 eV/Å, so either may be a shelf and no true minimum.", "top_above_the_reactants_eV": {"rev-vdW-DF2": 0.5, "r²SCAN+rVV10": 0.68, "optB88-vdW": 0.55, "RPBE": 0.58, "range": "0.18 eV, 31% of their mean size (0.18 eV without RPBE)"}, "top_above_the_free_molecule_eV": {"rev-vdW-DF2": -0.65, "r²SCAN+rVV10": -0.66, "optB88-vdW": -0.5, "RPBE": 0.51, "range": "1.17 eV, 202% of their mean size (0.16 eV without RPBE)", "signs": "differ, but only by RPBE's"}, "reaction_energy_eV": {"rev-vdW-DF2": -0.02, "r²SCAN+rVV10": 0.09, "optB88-vdW": 0.03, "RPBE": 0.04, "range": "0.11 eV, of values near zero (0.11 eV without RPBE)", "signs": "too near zero to tell"}, "rates": {"about": "By transition-state theory, at kT/h over the highest in free energy of the top and the two sides, with no tunnelling, diffusion or count of equivalent paths. Where two fragments meet, a constant is per site, and is to be multiplied by both coverages. The adsorbate's atoms vibrate harmonically on a rigid slab, with imaginary modes and those under 50 cm⁻¹ raised to that, which understates the entropy of what is loosely bound.", "°C": [200, 300, 400], "forward": {"rev-vdW-DF2_zero_point_change_to_the_top_eV": -0.15, "rev-vdW-DF2_prefactor_over_the_top_at_300_°C_per_s": "1.1e+13", "log10_rate_constant_per_s": {"rev-vdW-DF2": [9.2, 10.0, 10.5], "r²SCAN+rVV10": [7.3, 8.3, 9.1], "optB88-vdW": [8.6, 9.5, 10.1], "RPBE": [8.4, 9.3, 9.9], "range": [1.9, 1.7, 1.4], "range_without_RPBE": [1.9, 1.7, 1.4]}}, "backward": {"rev-vdW-DF2_zero_point_change_to_the_top_eV": -0.02, "rev-vdW-DF2_prefactor_over_the_top_at_300_°C_per_s": "1.2e+13", "log10_rate_constant_per_s": {"rev-vdW-DF2": [7.8, 8.7, 9.4], "r²SCAN+rVV10": [7.0, 8.1, 8.9], "optB88-vdW": [7.6, 8.7, 9.4], "RPBE": [7.5, 8.5, 9.2], "range": [0.8, 0.6, 0.5], "range_without_RPBE": [0.8, 0.6, 0.5]}}, "from_the_gas": {"about": "Of an ideal gas that is trapped at every collision, and then either leaves or takes this step, on 15 sites a nm².", "collisions_per_site_and_s_at_10_Pa": [12000.0, 11000.0, 10000.0], "log10_chance_per_collision": {"rev-vdW-DF2": [0.0, 0.0, 0.0], "r²SCAN+rVV10": [0.0, 0.0, 0.0], "optB88-vdW": [0.0, 0.0, -0.1], "RPBE": [-8.6, -7.8, -7.1], "range": [8.6, 7.8, 7.1], "range_without_RPBE": [0.0, 0.0, 0.1]}}}, "in_rev-vdW-DF2": {"apart": {"CH3CHCH2*": "C to 3 Co; C to 1 Co", "CH3CHCH*": "C to 3 Co; H to 1 Co; C to 1 Co", "H*": "H to 3 Co"}, "along_the_path": {"before": {"eV_against_the_top_on_the_structures_mesh": -0.47, "parting_C1–H2_Å": 1.13, "bonded": "C to 3 Co; C to 1 Co"}, "top": {"eV_against_the_top_on_the_structures_mesh": 0.0, "parting_C1–H2_Å": 1.67, "bonded": "C to 3 Co; H to 1 Co; C to 1 Co"}, "after": {"eV_against_the_top_on_the_structures_mesh": -0.51, "parting_C1–H2_Å": 2.82, "bonded": "C to 3 Co; H to 3 Co; H to 1 Co; C to 1 Co"}}, "at_the_top": {"bonds_to_the_slab_Å": {"C1–Co(s)": [1.91, 2.02, 2.1], "H2–Co(s)": [1.52], "C4–Co(s)": [2.09]}, "own_bonds_Å": {"C1–H3": 1.14, "C1–C4": 1.43, "C4–H5": 1.1, "C4–C6": 1.51, "C6–H7": 1.1, "C6–H8": 1.1, "C6–H9": 1.1}, "bader_charge_e": -0.44, "bader_charges_e": {"C1": -0.38, "H2": -0.07, "H3": 0.02, "C4": -0.1, "H5": 0.03, "C6": 0.03, "H7": 0.0, "H8": 0.02, "H9": 0.01}, "work_function_eV": {"clean": 5.21, "with_it": 4.51}, "d_band_centre_of_the_bonded_atoms_when_clean_eV": -1.39, "moment_of_the_cell_μB": {"clean": 106.89, "with_it": 105.21}, "largest_move_of_a_slab_atom_Å": 0.1, "wavenumbers_cm-1": "778i 73 125 191 223 259 320 353 416 586 779 830 912 989 1029 1149 1185 1343 1352 1417 1434 1827 2510 2909 2971 2981 3005", "structure_Å": "C1 0.00 0.00 1.44; H2 -1.53 -0.65 1.56; H3 -0.09 1.06 1.85; C4 0.96 -0.80 2.13; H5 0.68 -1.84 2.34; C6 1.93 -0.21 3.12; H7 2.18 0.84 2.87; H8 2.87 -0.78 3.14; H9 1.51 -0.24 4.14; Co(s) -1.18 -0.63 0.08; Co(s) 1.37 -0.62 0.09; Co(s) 0.10 1.54 0.03"}}, "notes": ["No barrier was sought between the gas and its adsorbed state."], "run_times": ["a search for a fragment's poses with the learned potential PET-MAD (73 atoms): 361 s on 16 vCPUs (Intel Xeon).", "a search for a step's saddles with the learned potential PET-MAD (73 atoms): 437 s on 16 vCPUs (AMD EPYC).", "rev-vdW-DF2 search for a saddle and its ends in our DFT code, with the learned potential PET-MAD choosing the steps, 2 runs (73 atoms): 758 to 926 s each on 16 vCPUs (AMD EPYC).", "rev-vdW-DF2 relaxation of a slab in our DFT code (64 atoms): 82 s on 16 vCPUs (Intel Xeon).", "rev-vdW-DF2 single point on a slab in our DFT code, with a search for lower electronic states, 3 runs (64 to 73 atoms): 138 to 480 s each on 16 vCPUs (Intel Xeon).", "r²SCAN+rVV10 single point on a slab in our DFT code, with a search for lower electronic states, 2 runs (64 to 73 atoms): 241 to 342 s each on 16 vCPUs (AMD EPYC).", "optB88-vdW single point on a slab in our DFT code, with a search for lower electronic states, 2 runs (64 to 73 atoms): 187 to 277 s each on 16 vCPUs (AMD EPYC, Intel Xeon).", "RPBE single point on a slab in our DFT code, with a search for lower electronic states, 2 runs (64 to 73 atoms): 124 to 157 s each on 16 vCPUs (AMD EPYC, Intel Xeon).", "searches for saddles and their ends with a learned potential, and not DFT (73 atoms): 12 s on one shared H100.", "rev-vdW-DF2 force constants of an adsorbate by finite differences in our DFT code, 2 runs (73 atoms): 391 to 562 s each on 16 vCPUs (AMD EPYC)."]}